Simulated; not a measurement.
{"formula": "Nb2Si", "space_group": "Pnma", "property": "optical response and colour of a metal", "method": {"name": "r²SCAN", "program": "dft", "known_error": "In our tests on 21 metals, its reflectance near 633 nm missed the measured one by 4 percentage points in the median, but by 19 to 28 in copper, TiN and AuAl₂, and in an earlier test by 38 in VN."}, "notes": ["The spectrum is that of independent particles, without local fields or spin–orbit coupling. The free electrons' damping isn't calculated, but taken as 0.1 eV. The transitions between bands are smeared by 0.1 eV, and their lifetimes, which would smooth peaks and dips, are left out.", "A reflectance is a flat surface's at normal incidence, and the colour is that of its mirror reflection in daylight. They and ε are means over polarisations. The film is free-standing and has that mean ε, and the sunlight is AM1.5G. The sphere is far smaller than the wavelength, and a value for a range is a mean over photon energy.", "The lowest plasmon is taken as the first energy at which ε₁ rises through zero with an ε₂ under 2, or under 5 if that zero is sharp. The strongest peak of energy loss can lie far higher. Over 8 eV ε₁ often grazes zero, so the plasmon can be many eV wide, and another zero could have counted. Its energy hasn't been tested against measurement."], "structure": {"cell": {"a": 6.756, "b": 3.504, "c": 8.362}, "sites": [["Nb", "4c", 0.0428, 0.25, 0.1702], ["Nb", "4c", 0.1383, 0.25, 0.5625], ["Si", "4c", 0.2487, 0.25, 0.8596]], "relaxed_in": "r²SCAN", "starting_structure": "a calculated one from the Open Quantum Materials Database"}, "values": {"unscreened_plasma_energy_of_free_electrons_eV": 3.41, "least_unscreened_plasma_energy_over_polarisations_eV": 2.96, "polarisation_of_plasmon_and_onset": "along a", "lowest_plasmon_eV": 20.38, "interband_onset_eV": null, "reflectance_percent": {"450 nm": 51, "550 nm": 54, "633 nm": 56, "650 nm": 56}, "permittivity_at_633_nm": {"ε1": 3.4, "ε2": 27}, "interband_ε2": {"0.5 eV": 63, "0.75 eV": 50, "1 eV": 39, "1.25 eV": 32, "1.5 eV": 29, "2 eV": 26, "3 eV": 17, "5 eV": 11}, "colour_CIELAB": {"L*": 79, "a*": 0, "b*": 3, "C*": 3}, "sunlight_absorbed_by_an_opaque_piece_percent": 42, "daylight_through_a_10_nm_film_percent": 19, "width_of_hyperbolic_range_eV": 0.0, "absorption_of_a_small_sphere_in_water_um2_per_um3": {"400 to 700 nm": 12, "700 to 1350 nm": 4.2}, "mean_interband_ε2_from_800_to_2500_nm": 41}, "ground_state": {"method": "r²SCAN", "program": "dft", "energy_above_hull_meV_per_atom": 10, "magnetic_order": "none"}, "notes_on_the_results": {"notes": ["The free electrons' plasma energy is 3.41 eV (3.6 along a, 3.0 along b and 3.6 along c). The plasmon is given for light polarised along a, where the crystal conducts best. That polarisation's ε₁ first rises through zero at 1.45 eV, but with an ε₂ of 25 that is too damped to count as a plasmon. The lowest zero that is sharp, or has little loss, is the plasmon at 20.38 eV.", "For light polarised along a, the ε₂ of the transitions between bands is already over 1 at 0.3 eV, the lowest energy that is looked at, so no onset is given. A clear window, in which it stays under 1 just above the plasmon, is looked for only where the plasmon lies under 5 eV.", "At 633 nm, depending on the polarisation, it reflects 55% along a, 57% along b and 58% along c, a contrast of 3 points.", "The absorption of a small sphere of it in water has no strong, clear peak between 0.5 and 5 eV, but rises to 50 μm² per μm³ by 5 eV. The sphere's plasmon needs ε₁ near −3.5 and a small ε₂.", "From 0.41 eV to 1.44 eV, ε₁ is negative for one polarisation and positive for another, and that is the widest of several such stretches. But to count as hyperbolic it has to be larger in size than ε₂ in both, and no such range is 0.05 eV wide. Within that stretch it comes nearest at 1.07 eV, where ε is −12 + 38i along a, 12 + 37i along b and 6.5 + 37i along c."]}, "run_times": {"this_property": ["r²SCAN single point with independent-particle optics (12 atoms, 300 k-points, 100 empty bands): 20 min on 4 vCPUs (AMD EPYC)."]}}